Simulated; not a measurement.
{"formula": "Ba2SbBr", "space_group": "C2/c", "property": "electric field gradients and quadrupole couplings", "method": {"name": "r²SCAN+rVV10", "program": "dft", "known_error": "In our tests on 74 crystals, 83 quadrupole couplings of various elements lay typically 10% from the measured ones, and within 25% four times in five, though small ones can be far off."}, "notes": ["The gradients are for atoms at rest. Vzz is the tensor's principal value of largest size. A coupling is the size of eQVzz/h, for the isotope's tabulated quadrupole moment Q (Stone, IAEA, INDC(NDS)-0833, 2021). A site's number counts its element's sites in the structure's order.", "Spin–orbit coupling is left out, which can move the gradients at and beside Sb. In our tests it moved some heavy elements' by next to nothing, and Bi's in Bi₂Se₃ by over half.", "The remaining notes are on the crystal's structure and ground state.", "Without spin–orbit coupling, a narrow gap in r²SCAN+rVV10 of a compound of Sb, Te, Hg or Tl can be too wide as well as too narrow."], "values": {"sites": {"Ba1": {"Vzz_1e21_V_per_m2": -14.9, "asymmetry": 0.76, "isotope": "137Ba", "quadrupole_coupling_size_MHz": 84.7, "highest_NQR_line_MHz": 46.3}, "Ba2": {"Vzz_1e21_V_per_m2": 4.62, "asymmetry": 0.12, "isotope": "137Ba", "quadrupole_coupling_size_MHz": 26.3, "highest_NQR_line_MHz": 13.2}, "Sb1": {"Vzz_1e21_V_per_m2": 4.92, "asymmetry": 0.64, "isotope": "121Sb", "quadrupole_coupling_size_MHz": 64.5, "highest_NQR_line_MHz": 18.1}, "Sb2": {"Vzz_1e21_V_per_m2": 1.76, "asymmetry": 0.73, "isotope": "121Sb", "quadrupole_coupling_size_MHz": 23.1, "highest_NQR_line_MHz": 6.38}, "Br1": {"Vzz_1e21_V_per_m2": -3.01, "asymmetry": 0.42, "Vzz_axis": "at 56° to its shortest bond (to Ba)", "isotope": "79Br", "quadrupole_coupling_size_MHz": 22.5, "highest_NQR_line_MHz": 11.6}, "Br2": {"Vzz_1e21_V_per_m2": -1.39, "asymmetry": 0.47, "Vzz_axis": "at 50° to its shortest bond (to Ba)", "isotope": "79Br", "quadrupole_coupling_size_MHz": 10.4, "highest_NQR_line_MHz": 5.37}}}, "structure": {"cell": {"a": 9.737, "b": 19.666, "c": 8.416, "beta": 124.21}, "sites": [["Ba", "8f", 0.2434, 0.062, 0.2368], ["Ba", "8f", 0.2441, 0.1872, 0.7618], ["Sb", "4e", 0, 0.6846, 0.25], ["Sb", "4e", 0, 0.9399, 0.25], ["Br", "4e", 0, 0.1896, 0.25], ["Br", "4e", 0, 0.4357, 0.25]], "relaxed_in": "r²SCAN+rVV10", "starting_structure": "a calculated one from the Alexandria database"}, "ground_state": {"method": "r²SCAN+rVV10", "program": "dft", "energy_above_hull_meV_per_atom": 24, "magnetic_order": "none"}, "notes_on_the_results": {"notes": ["By Löwdin's projections, Br1's p orbital along the axis of Vzz holds 1.81 electrons, and the two across it 1.81 each on average; Br2's p orbital along the axis of Vzz holds 1.81 electrons, and the two across it 1.81 each on average. These counts move charge from anions to cations, so they compare only between sites with like neighbours, and to about 0.03 electron. In our tests an imbalance of under 0.2 electron followed the gradient poorly."]}, "run_times": {"this_property": ["r²SCAN+rVV10 single point with electric field gradients (16 atoms, 63 k-points): 29 s on 16 vCPUs (Intel Xeon).", "r²SCAN+rVV10 single point (16 atoms, 63 k-points): 26 s on 16 vCPUs (Intel Xeon).", "Together these used 15 vCPU-minutes."]}}